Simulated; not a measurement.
{"formula": "Dy3CuSnSe7", "space_group": "P6_3", "property": "band gap under pressure", "method": {"name": "r²SCAN, from cells of slightly less and more volume with the shape and atoms relaxed, at 0 K", "program": "our DFT code", "known_error": "In our tests of r²SCAN on nine mostly stiff crystals without moments, the gap's dE/d ln V was on average 1.0 eV from the measured one and its dE/dP 7 meV per GPa, though a soft crystal's error per GPa can be many times that; none of those tests used our PAW files with 4f in the core."}, "notes": ["With 4f held in the core, the band edges are those of the other electrons, and the real crystal may have a 4f level between them.", "The slopes leave out spin–orbit coupling, which can change them.", "The remaining notes are on the crystal's structure and ground state.", "Dy is calculated as trivalent, with its 4f electrons held in the core, so their moment and levels are left out. Its PAW file is pslibrary's, regenerated with an added f projector that was set by agreement with VASP.", "r²SCAN puts Cu's and Ag's filled d levels too high, so such a compound's gap is typically 0.6 to 1.1 eV too narrow, and can close.", "The ground state's values with spin–orbit coupling are our DFT code's without it, plus the changes that VASP finds in r²SCAN, since our DFT code can't add it with our PAW files that hold 4f electrons in the core."], "structure": {"cell": {"a": 10.17, "c": 6.505}, "sites": [["Dy", "6c", 0.1554, 0.3584, 0], ["Cu", "2a", 0, 0, 0.394], ["Sn", "2b", "1/3", "2/3", 0.5712], ["Se", "2b", "1/3", "2/3", 0.1829], ["Se", "6c", 0.0795, 0.5576, 0.7521], ["Se", "6c", 0.119, 0.2637, 0.4214]], "relaxed_in": "r²SCAN", "starting_structure": "a calculated one from the Materials Project"}, "values": {"gap_slope_with_pressure_meV_per_GPa": 26.2, "gap_slope_with_log_volume_eV": -1.43, "least_direct_gap_slope_with_log_volume_eV": -1.44, "hydrostatic_bulk_modulus_GPa": 54.6}, "ground_state": {"method": "r²SCAN", "program": "our DFT code", "energy_above_hull_meV_per_atom": 30, "band_gap_eV": 1.35, "band_gap_with_spin_orbit_eV": 1.29, "magnetic_order_without_4f_moments": "none"}, "notes_on_the_results": {"notes": ["With 2% less and more volume (steps of 0.02 in ln V), and the shape and atoms relaxed, the pressure changes by +1.14 and −1.05 GPa, which is a bulk modulus of 54.6 GPa. Each 1% of volume changes a by 0.24% and c by 0.52%.", "The r²SCAN gap changes by +29 meV when squeezed and by −28 meV when stretched, so dE/d ln V is −1.43 eV and dE/dP is 26.2 meV per GPa.", "The gap stays direct, so the least direct gap has nearly the same slope."]}, "run_times": {"this_property": ["Our DFT code, r²SCAN relaxation in a fixed cell, 7 runs (24 atoms, 96 k-points): from 21 s (1 step) to 94 s (6 steps) on 16 vCPUs, summing to 6.4 min.", "Our DFT code, r²SCAN single point with band energies, 3 runs (24 atoms, 36 k-points, bands at 33 k-points): 18 to 24 s each on 16 vCPUs (AMD EPYC), summing to 66 s.", "Together these used 2.0 vCPU-hours."]}}